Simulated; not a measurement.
{"property": "core-level binding energies and their shifts (XPS)", "surface": "bare Rh(111)", "species": "SF4 (sulfur tetrafluoride), adsorbed whole. Its S is bonded to 2 Rh of the surface; 2 of its F are each bonded to 1 Rh of the surface.", "structure_from": "r²SCAN+rVV10 in our DFT code relaxed it, after a search with a learned potential. It's the lowest structure found in which the adsorbate stays whole, and its reactions, which may lead lower, weren't searched for. In that functional it lies at -1.48 eV from the clean slab and the free adsorbate.", "series": ["Core levels after adsorption of fluorinating gases on bare Rh(111), changing the gas", "Core levels after adsorption of compounds of S on bare Rh(111), changing the ligands", "Core levels after adsorption of the compounds MF4 on bare Rh(111), changing the central atom M", "Core levels after adsorption of SF4 on the close-packed faces of bare metals, changing the metal"], "slab": "The slab was cut from the bulk crystal, with 4 atomic layers. The lowest 2 are held at the bulk's places. Here its cell has 64 Rh, S and 4 F in all, on 0.99 nm², which makes 1.01 of the added species per nm².", "definition": "A binding energy is the energy that takes one electron out of that atom's core shell, with the other electrons relaxed and the nuclei held, as in the main line of an X-ray photoelectron spectrum (XPS). It counts from the Fermi level. For a shift from a gas, the clean face's work function is added. A shift is this line less the other, so that a positive one is a higher binding energy. Its initial-state part is the change in the depth of the shell's Kohn–Sham level without a hole, and its final-state part is the rest, which is negative where the hole is better screened. Satellites, multiplets and vibrations are left out.", "method": "Plane-wave PAW DFT in VASP 6.6.1, in r²SCAN, RPBE and PBEsol, all on that one structure, with a cutoff of 450 eV, real-space projectors, Gaussian smearing of 0.15 eV, a Γ-centred 3×3 mesh, and the Coulomb kernel cut off across the vacuum. The PAW files are Rh, S_GW and F. Each energy is the difference of two self-consistent total energies, with and without the hole (ΔSCF). The hole is spherical and has no spin, and the rest of the core is frozen. The runs have no spin. The electron goes to the Fermi level. Our own classical correction, for a charge and its mirror image with the calculated dipole, takes out the repulsion of the hole's periodic images. Charges are Bader's, from critic2, and count the hole's own. They're only a rough guide to a shift, since a hole makes its atom's basin swell, and the border between two atoms of one element moves easily. So a species' gain of Bader electrons overstates what the hole draws from the slab, most of all where its atom is bonded to the surface. A bond here is a distance within about 0.4 Å of the sum of two covalent radii.", "scale": "The calculation gives only differences, so each functional is made to match one measured line of each element, which no shift depends on: S 2p3/2 at 170.2 eV in H2S gas (as given by Jolly, 1980); F 1s at 694.31 eV in HF gas (as given by Beach, 1985); Rh 3d5/2 at 307.2 eV from the Fermi level in rhodium (as given by the X-Ray Data Booklet).", "known_errors": "Our lab check was on faces of metals, clean and with atoms or small molecules. r²SCAN missed 19 measured shifts of the substrate's own top atoms by 0.07 eV on average, or 20% of their mean size (RPBE by 0.06 eV and PBEsol by 0.06 eV), and by 0.1 at most, and had the right sign in 15 of the 15 of 0.2 eV or more. It missed 34 binding energies by 0.20 eV on average, or 0.05% (RPBE by 0.26 eV and PBEsol by 0.27 eV), and by 0.7 at most. In a change of those from one species or surface to another it missed by 0.29 eV, or 23% of the changes' mean size. That met our own marks. It had no case like this one, with such a species on this sort of substrate, so these values' errors may be larger. On the molecules by which we chose the PAW files, r²SCAN's shifts differed on average from those of all-electron PySCF, whose whole core relaxes, by 0.29 eV for S (6%; 6 molecules; 0.05 eV in the final-state part alone) and 0.03 eV for F (3%; 8 molecules; 0.01 eV in the final-state part alone). No all-electron calculation has tested the frozen core of Rh. In tests on Al, Cu or Ru, a line moved by 0.02 eV on average and 0.07 at most with the holes twice as far apart, at the same coverage (6 holes, in PBEsol); by 0.01 eV on average and 0.02 at most with a finer k-mesh (6 holes, in PBEsol); by 0.04 eV on average and 0.14 at most with a cutoff of 600 eV and exact projectors (6 holes, in r²SCAN). At the top of a tall species the holes' distance moved one by 0.11 eV. No thicker slab of a metal was tested. No shift of a surface species from a free molecule was checked against measurements, and such a one also has the error of the face's vacuum level. The lines are for this coverage, and include the field of the species in the other cells. In three PBEsol tests outside metals, a quarter of the coverage moved a line by 0.14 to 0.37 eV, or 14 to 27% of the species' change to the vacuum level. A line also depends on its structure: bonds 0.02 Å shorter moved one molecule's Hf 4f by 0.22 eV.", "substrate": {"about": "Its own lines are of a hole in a supercell of 64 atoms of the bulk crystal, at the slab's calculated lattice. The scales' crystals have lattices of their own, so even a pure metal's line can differ a little from the one that sets its scale.", "binding_energy_eV": {"Rh 3d5/2": {"r²SCAN": 307.22, "RPBE": 307.22, "PBEsol": 307.22}}, "clean_face's_work_function_eV": {"r²SCAN": 5.14, "RPBE": 4.97, "PBEsol": 5.29}, "work_function_with_the_species_in_r²SCAN_eV": 5.71}, "lines": [{"line": "S 2p3/2", "atom": "S1", "which_is": "S in SF4, bonded to 4 F, and to 2 Rh of the surface", "atoms_like_it_with_itself": 1, "bond_lengths_ang": {"F": [1.62, 1.62, 1.78, 1.79], "surface Rh": [2.32, 2.32]}, "height_over_the_clean_face's_outermost_heavy_atom_ang": 2.0, "binding_energy_eV": {"r²SCAN": 166.8, "RPBE": 166.66, "PBEsol": 166.63}, "shifts": [{"from": "free SF4's S bonded to 4 F", "eV": {"r²SCAN": -5.47, "RPBE": -5.37, "PBEsol": -5.13}, "initial-state_part_in_r²SCAN_eV": -0.8, "final-state_part_in_r²SCAN_eV": -4.67}], "in_r²SCAN": {"bader_charge_without_and_with_the_hole_e": [1.94, 1.34], "species'_gain_of_bader_electrons_with_the_hole": 1.02, "correction_for_the_hole's_images_already_included_eV": 0.0}}, {"line": "F 1s", "atom": "F2", "which_is": "F in SF4, bonded to S, and to Rh of the surface", "atoms_like_it_with_itself": 2, "bond_lengths_ang": {"S": [1.79], "surface Rh": [2.23]}, "height_over_the_clean_face's_outermost_heavy_atom_ang": 2.2, "binding_energy_eV": {"r²SCAN": 683.95, "RPBE": 683.87, "PBEsol": 683.94}, "shifts": [{"from": "free SF4's F bonded to S (the mean of 2 such atoms, at 692.80 eV in r²SCAN)", "eV": {"r²SCAN": -3.72, "RPBE": -3.79, "PBEsol": -3.58}, "initial-state_part_in_r²SCAN_eV": -0.04, "final-state_part_in_r²SCAN_eV": -3.68}], "in_r²SCAN": {"bader_charge_without_and_with_the_hole_e": [-0.61, -0.01], "species'_gain_of_bader_electrons_with_the_hole": 0.59, "correction_for_the_hole's_images_already_included_eV": -0.01}}, {"line": "F 1s", "atom": "F3", "which_is": "F in SF4, bonded to S", "atoms_like_it_with_itself": 2, "bond_lengths_ang": {"S": [1.62]}, "height_over_the_clean_face's_outermost_heavy_atom_ang": 3.2, "binding_energy_eV": {"r²SCAN": 684.77, "RPBE": 684.7, "PBEsol": 684.74}, "shifts": [{"from": "free SF4's F bonded to S (the mean of 2 such atoms, at 695.08 eV in r²SCAN)", "eV": {"r²SCAN": -5.17, "RPBE": -5.13, "PBEsol": -4.94}, "initial-state_part_in_r²SCAN_eV": -1.69, "final-state_part_in_r²SCAN_eV": -3.48}], "in_r²SCAN": {"bader_charge_without_and_with_the_hole_e": [-0.64, 0.01], "species'_gain_of_bader_electrons_with_the_hole": 0.71, "correction_for_the_hole's_images_already_included_eV": -0.05}}, {"line": "Rh 3d5/2", "atom": "Rh4", "which_is": "surface Rh bonded to 9 Rh, and to S of the species", "atoms_like_it_with_itself": 2, "bond_lengths_ang": {"Rh": "2.67 to 2.74", "species S": [2.32]}, "height_over_the_clean_face's_outermost_heavy_atom_ang": 0.1, "binding_energy_eV": {"r²SCAN": 306.95, "RPBE": 306.93, "PBEsol": 306.92}, "shifts": [{"from": "the substrate's own line", "eV": {"r²SCAN": -0.27, "RPBE": -0.29, "PBEsol": -0.3}, "initial-state_part_in_r²SCAN_eV": -0.48, "final-state_part_in_r²SCAN_eV": 0.21}], "in_r²SCAN": {"bader_charge_without_and_with_the_hole_e": [0.0, -0.11], "correction_for_the_hole's_images_already_included_eV": 0.0}}, {"line": "Rh 3d5/2", "atom": "Rh5", "which_is": "surface Rh bonded to 9 Rh, and to F of the species", "atoms_like_it_with_itself": 2, "bond_lengths_ang": {"Rh": "2.64 to 2.72", "species F": [2.23]}, "height_over_the_clean_face's_outermost_heavy_atom_ang": 0.0, "binding_energy_eV": {"r²SCAN": 306.92, "RPBE": 306.9, "PBEsol": 306.91}, "shifts": [{"from": "the substrate's own line", "eV": {"r²SCAN": -0.3, "RPBE": -0.32, "PBEsol": -0.31}, "initial-state_part_in_r²SCAN_eV": -0.33, "final-state_part_in_r²SCAN_eV": 0.03}], "in_r²SCAN": {"bader_charge_without_and_with_the_hole_e": [0.13, -0.01], "correction_for_the_hole's_images_already_included_eV": 0.0}}], "agreement_of_the_functionals": {"shifts_whose_sign_they_agree_on": 5, "shifts_whose_sign_they_disagree_on": 0, "their_mean_span": "0.17 eV, or 6% of the shifts' mean size"}, "clean_face's_top_atoms'_binding_energies_in_r²SCAN_eV": ["Rh bonded to 9 Rh, 0.0 Å deep: 306.79", "Rh bonded to 12 Rh, 2.2 Å deep: 307.41"], "structure": {"about": "In Å, with z along the outward normal. The atoms with lines are numbered, and the rest of the species and the slab's nearest atoms follow.", "cell_ang": [[10.714, 0.0, 0.0], [-5.357, 9.279, 0.0], [0.0, 0.0, 20.0]], "atoms": ["S1 0.00 0.00 0.00", "F2 1.54 -0.89 0.18", "F3 0.57 0.97 1.16", "Rh4 0.69 1.16 -1.89", "Rh5 2.06 -1.19 -1.97", "F -0.56 -0.98 1.16", "F -1.53 0.88 0.19", "Rh -2.05 1.18 -1.98", "Rh -0.66 -1.17 -1.89", "Rh 2.02 -2.70 -4.13", "Rh 3.35 -0.39 -4.13", "Rh 3.36 -3.50 -2.00", "Rh 4.71 -1.16 -2.00", "Rh 2.01 3.48 -1.99", "Rh 3.37 1.17 -2.00", "Rh 0.67 -3.50 -2.00", "Rh 0.67 -0.39 -4.15", "Rh 2.00 1.92 -4.13", "Rh -0.66 3.49 -2.00", "Rh -0.66 1.92 -4.15", "Rh 7.36 -1.17 -2.00"]}, "run_times": ["the ground state of a slab in VASP, in PBEsol and then RPBE and then r²SCAN (69 atoms): 2,290 s on 16 vCPUs (Intel Xeon).", "a core hole of a slab in VASP, in PBEsol and then RPBE and then r²SCAN, 5 runs (69 atoms): 1,447 to 2,307 s each on 16 vCPUs (AMD EPYC)."]}